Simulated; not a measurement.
{"formula": "AgMgGaF6", "space_group": "P-31c", "property": "point defect", "of": {"defect": "Sr on Ag's site"}, "method": {"name": "HSE06 supercell at one k-point, with the atoms held where r²SCAN left them after a search in PBEsol, and corrected for its size", "program": "VASP 6.6.1, with our DFT code for the band gap and the permittivities, and pydefect 0.10.1 for the correction"}, "notes": ["Charges from +1 to −1 were calculated, in a supercell of 72 atoms whose images lie 10.3 Å apart. There, at one mean-value k-point, away from Γ, VASP relaxed eleven defect structures with PBEsol, and then, with r²SCAN, the best at each charge that the defect held. A relaxation stops, often at its first step in the second functional, once it is predicted to gain under 4 meV more in the first or 8 meV in the second, and that gain is counted. One that runs out of steps may have up to 50 meV left. The size correction (after Kumagai and Oba) uses a static permittivity of 5.6.", "This Sr has its usual valence at a charge of +1, so at −1 the last electrons may be trapped on the host's atoms beside it. Only the nearest neighbours are listed, so longer bonds may be left out.", "The remaining notes are on the crystal's structure and ground state.", "r²SCAN puts Cu's and Ag's filled d levels too high, so such a compound's gap is typically 1 to 2 eV too narrow, and can close."], "caution": "Some of these results are doubtful; see the notes after them.", "values": {"host_band_gap_eV": 4.56, "stable_charges": null, "transition_levels": [{"charges": "+1/-1", "above_valence_band_eV": null, "below_conduction_band_eV": null}]}, "structure": {"cell": {"a": 5.202, "c": 10.284}, "sites": [["Ag", "2b", 0, 0, 0], ["Mg", "2c", "1/3", "2/3", 0.25], ["Ga", "2d", "2/3", "1/3", 0.25], ["F", "12i", 0.0132, 0.3806, 0.6482]], "relaxed_in": "r²SCAN", "starting_structure": "a calculated one from the Alexandria database"}, "ground_state": {"method": "r²SCAN", "program": "our DFT code", "energy_above_hull_meV_per_atom": 28, "magnetic_order": "none"}, "notes_on_the_results": {"notes": ["VASP then ran HSE06 on four of the defect's structures and on the perfect cell, with the atoms held. Those are the states that were stable in r²SCAN or might become so, and the hybrid hasn't tested any other charge. The valence-band top is the perfect cell's highest level, moved by r²SCAN's step from its k-point to the true top, and the gap of 4.6 eV is HSE06's by our DFT code.", "As the Fermi level rises through the gap, the defect's charge seems to go from +1 to −1. (+1/−1) isn't settled: at a charge of 0, the study in r²SCAN, with self-interaction taken out, traps its electron, and the hybrid binds it less than that study does, and by under 0.6 eV if at all, on a structure from that study. Whatever that state's energy, the charges +1 and −1 cross 4.21 eV above the valence-band top and 0.35 eV below the conduction-band bottom, so the donor level is at least that deep. The charge of −1 may not be stable at all, since the state at a charge of 0 may lie lower.", "Counting from the valence-band top, the study from r²SCAN's energies, in the same gap, has (+1/−1) at 4.04 eV.", "At a charge of +1, it has 6 F at 2.45 Å, where Ag had 6 F at 2.47 Å. At a charge of −1, it has 7 F at 2.39 to 2.58 Å, where Ag had 6 F at 2.47 Å, and one F atom has moved 2.1 Å off its site.", "At a charge of −1 the extra electrons spread widely from each of the search's usual starting structures that settled in PBEsol, whose conduction band lies too low. So four distorted starting structures were relaxed again at a k-point where that band lies 0.96 eV higher. The lowest structure that kept those electrons localised was relaxed in r²SCAN at the usual k-point, and kept them there too.", "These further numbers aren't settled. A state at a charge of 0 isn't counted, since a carrier is bound less than in r²SCAN with its self-interaction taken out. If it is counted, then by HSE06's own states, at +1, 0 and −1, (+1/0) lies 0.38 eV inside the conduction band.", "HSE06 often makes so wide a gap too narrow, by a few tenths of an eV or, in the widest, by over 2 eV, so levels may lie further from one edge or both than is given, and one just inside the true gap may be missed."], "on_the_method": {"known_error": "Twenty donors' levels were 0.13 eV from measured ones on average, but the eight deeper than 0.1 eV were 0.3 off and the worst 1.2."}}, "run_times": {"this_property": ["Our DFT code, r²SCAN single point, 2 runs (18 atoms): 8 s (48 k-points) and 14 s (196 k-points) on 4 vCPUs (AMD EPYC).", "Our DFT code, HSE06 single point with band energies (18 atoms, 48 k-points, bands at 2 k-points): 78 s on 16 vCPUs (Intel Xeon).", "Our DFT code, r²SCAN single point with band energies (18 atoms, 108 k-points, bands at 4 k-points): 12 s on 4 vCPUs (AMD EPYC).", "Our DFT code, r²SCAN DFPT Γ-point phonons, permittivity and Born charges with their ground state (18 atoms, 75 k-points, further k-points of its own for the field's response): 42 s on 16 vCPUs (AMD EPYC).", "pydefect, finite-size charge corrections, 16 runs: 2 to 3 s each on 4 vCPUs, summing to 35 s.", "Its runs, timed or not, include those on the perfect crystal, and the semilocal search for the defect's structures."]}}